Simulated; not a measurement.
{"what": "The least recoil energy that knocks I off a surface, as in sputtering and in the ion step of plasma atomic layer etching", "surface": "bare Cu(111), then modified (added I: 6 in the cell, or 9.1 per nm²)", "kick": "It's given to the I atom, along the outward normal.", "series": "Other records change the material, its ending, the modifier, its coverage, the kicked atoms or the angle.", "method": "Born–Oppenheimer molecular dynamics in plane-wave PAW DFT, with r²SCAN in VASP, a cutoff of 400 eV and no dipole correction. It has a shifted 2×2 mesh, Gaussian smearing of 0.2 eV, whose free energy it follows, and the PAW files Cu and I.", "search": "The kicked atoms are given one common velocity, and the rest start still, at 0 K. Velocity Verlet moves them on VASP's forces, with no thermostat and a time step that keeps each move under about 0.1 Å. As bonds stretch, the electrons are solved again from spin-polarised starts, and a lower state is taken. A trial near the threshold then goes back to about where that state became the lower. The energy that it still gains is added to the outward motion of the kicked atoms and their ligands. A trial ends once the leading atom has turned back, or has come clear, with whatever it carries, by 2.5 Å more than the covalent radii's sum and at least 4 Å, or by 0.8 Å less once it's over the whole slab and pulled by under 0.2 eV/Å. One that does neither in 1.6 ps or 700 steps, or that nears the slab's next image, counts as not leaving. One that is clear counts as leaving if it has energy to spare. That is its kinetic energy along the normal, less the binding that remains and the numerical drift of the total energy, of which a hot molecule, or one with atoms that weren't kicked, is charged only its rise's share. The binding comes from the slab and the fragment calculated apart, each neutral and as it stands. Kicks are tried until one that takes it off and one that doesn't lie within 6%. That assumes that a stronger kick never does less, which can fail where the atom runs into others or can take them with it. Where that seemed likely, a weaker kick was tried too.", "limits": "This is one site and one direction, and counts only the first flight. What leaves is taken to be neutral, and the electrons stay in their lowest state that was found. Their total spin is free to change, which a real flight may be too quick for, and would then cost more. There are no vibrations, which would spread the threshold, and no spin–orbit coupling, which would lower it for a heavy open-shell atom. It isn't the ion energy at which sputtering begins, since an ion passes on only part of its energy, and that has to be turned outwards.", "check_against_measurements": "Three thresholds in r²SCAN were checked against electron-beam damage. A threshold's largest part is the energy to free an atom, which was checked by 24 elements' cohesive energies, without zero-point or spin–orbit terms. In r²SCAN those are a mean of 0.36 eV (6%) off, and the differences between elements 0.51 eV (25%), of which 94% have the right sign. The three thresholds meet the marks that were set beforehand, but those differences miss theirs, of 20%, so a comparison between elemental solids is rough. Its bonds to other elements weren't checked.", "slab": "Cu₆₀I₆, over 66 Å². The slab was cut from the bulk crystal, with 5 atomic layers. The lowest 2 are held at the bulk's places. The modified layer is the lowest, in r²SCAN+rVV10 in our DFT code, of those that learned potentials proposed after 11,293 trial structures. A plasma leaves a layer that is less ordered, and often thicker. Its lattice is r²SCAN+rVV10's, from our DFT code. Its free atoms were relaxed in r²SCAN in VASP, to a largest force of 0.03 eV/Å.", "threshold_in_r²SCAN": {"eV": 1.25, "between_eV": [1.236, 1.298], "found": "where the spare energy vanishes, by interpolation", "the_I_leaves_just_above_it_as": "I₂Cu"}, "doubts": ["Some of these results are doubtful; see the notes after them."], "the_kicked_atoms": {"about": "In r²SCAN, before the kick. Bonds are judged by distance, up to 1.25 times the covalent radii's sum, but none is counted between a compound's cations, and only one for an H on a non-metal. Bader's charges scatter by about 0.1 e between like atoms.", "kicked_mass_Da": 126.9, "depth_of_the_I_under_the_highest_atom_Å": 0.0, "bonds_to_the_rest_Å": {"I–Cu": [2.42]}, "Bader_charges_e": {"the_kicked_I": -0.37, "mean_of_the_atoms_that_hold_it": {"Cu": 0.39}}}, "frozen_removal_energy": {"about": "The energy to take the kicked atoms far away with every atom frozen, theirs and the slab's, as single points on the r²SCAN structure. The slab and the free atoms are each neutral, and each the lowest that a few starting spins led to. The other methods start from r²SCAN's electronic states, and only rVV10 has long-range dispersion. Nothing relaxes, so it's more than a desorption energy.", "eV": {"r²SCAN": 2.42, "r²SCAN+rVV10": 2.59, "PBEsol": 2.69, "RPBE": 2.02}, "the_methods": "agree that it costs energy", "spread_eV": 0.67, "spread_%_of_r²SCAN's": 27.6, "moments_in_r²SCAN_μB": {"free I": 1, "the slab that is left": 0.0}}, "trials_in_r²SCAN": [{"kick_eV": 1.096, "outcome": "I₂Cu comes clear, but would fall back", "after_fs": 710, "steps_calculated": 122, "highest_rise_Å": 5.12, "kinetic_energy_along_the_normal_eV": 0.24, "binding_that_remains_eV": 0.33, "spare_eV": -0.08, "gained_by_changes_of_spin_state_eV": 0.02, "drift_of_the_total_energy_%_of_the_kick": -2.1}, {"kick_eV": 1.236, "outcome": "I₂Cu comes clear, but would fall back", "after_fs": 692, "steps_calculated": 119, "highest_rise_Å": 5.46, "kinetic_energy_along_the_normal_eV": 0.33, "binding_that_remains_eV": 0.33, "spare_eV": -0.01, "gained_by_changes_of_spin_state_eV": 0.05, "drift_of_the_total_energy_%_of_the_kick": 2.2}, {"kick_eV": 1.298, "outcome": "I₂Cu leaves", "after_fs": 680, "steps_calculated": 117, "highest_rise_Å": 5.57, "kinetic_energy_along_the_normal_eV": 0.36, "binding_that_remains_eV": 0.32, "spare_eV": 0.04, "gained_by_changes_of_spin_state_eV": 0.02, "drift_of_the_total_energy_%_of_the_kick": 0.4}, {"kick_eV": 1.363, "outcome": "I₂Cu leaves", "after_fs": 608, "steps_calculated": 105, "highest_rise_Å": 5.1, "kinetic_energy_along_the_normal_eV": 0.44, "binding_that_remains_eV": 0.27, "spare_eV": 0.13, "drift_of_the_total_energy_%_of_the_kick": 5.7}, {"kick_eV": 1.503, "outcome": "I₂Cu leaves", "after_fs": 608, "steps_calculated": 125, "highest_rise_Å": 5.36, "kinetic_energy_along_the_normal_eV": 0.46, "binding_that_remains_eV": 0.27, "spare_eV": 0.21, "drift_of_the_total_energy_%_of_the_kick": -2.7}, {"kick_eV": 1.827, "outcome": "I₂Cu leaves", "after_fs": 523, "steps_calculated": 91, "highest_rise_Å": 5.17, "kinetic_energy_along_the_normal_eV": 0.63, "binding_that_remains_eV": 0.27, "spare_eV": 0.36, "gained_by_changes_of_spin_state_eV": 0.03, "drift_of_the_total_energy_%_of_the_kick": 0.0}, {"kick_eV": 3.045, "outcome": "I₂Cu leaves", "after_fs": 408, "steps_calculated": 76, "highest_rise_Å": 5.43, "kinetic_energy_along_the_normal_eV": 1.2, "binding_that_remains_eV": 0.32, "spare_eV": 0.93, "drift_of_the_total_energy_%_of_the_kick": -1.8}, {"kick_eV": 3.689, "outcome": "I₂Cu leaves", "after_fs": 405, "steps_calculated": 83, "highest_rise_Å": 6.08, "binding_that_remains_eV": 0.37, "spare_eV": 0.93, "gained_by_changes_of_spin_state_eV": 0.06, "drift_of_the_total_energy_%_of_the_kick": 6.1}], "the_slowest_flight_that_left": {"about": "In r²SCAN, after the kick of 1.298 eV. The rise, the kinetic energy and the pull are along the normal, for the centre of mass of the kicked atoms with any ligands that hung on them, less any that have broken away. Their moment is that within the PAW spheres, which hold only part of it.", "columns": ["fs", "rise_Å", "kinetic_energy_eV", "the_cell's_potential_energy_eV", "pull_back_eV_per_Å", "moment_μB"], "rows": [[40.5, 0.55, 1.09, 0.16, 0.66, 0.0], [82.35, 1.04, 0.71, 0.32, 0.81, 0.0], [136.16, 1.53, 0.47, 0.39, 0.01, 0.0], [195.94, 2.05, 0.53, 0.5, -0.2, 0.14], [243.77, 2.51, 0.66, 0.45, 0.09, 0.13], [303.56, 3.03, 0.32, 0.39, 0.83, 0.14], [387.26, 3.52, 0.21, 0.36, 0.11, 0.14], [482.92, 4.03, 0.25, 0.58, -0.57, 0.15], [554.66, 4.54, 0.39, 0.6, -0.27, 0.15], [614.45, 5.04, 0.51, 0.53, 0.12, 0.15], [674.24, 5.52, 0.35, 0.38, 0.15, 0.16]], "as_I₂Cu_comes_clear": {"angle_from_the_normal_deg": 10, "kinetic_energy_of_its_sideways_motion_eV": 0.01, "kinetic_energy_of_its_rotation_and_vibration_eV": 0.5, "kinetic_energy_of_the_slab_eV": 0.06, "largest_move_of_an_atom_of_the_slab_Å": 0.25}}, "least_energy_of_a_particle_that_could_give_the_kick": {"about": "By the kinematics of one elastic head-on collision, from the r²SCAN threshold. They hold only for one direct hit from behind the atom, as by an electron that has crossed a thin foil, and aren't thresholds for a plasma's ions.", "an_ion_eV": {"He": 10.6, "Ne": 2.64, "Ar": 1.72, "Kr": 1.31, "Xe": 1.25}, "an_electron_keV": 67.9}, "tests_of_the_method": {"The frozen removal energy in r²SCAN on a shifted 4×4 mesh": {"eV": 2.44, "difference_eV": 0.02, "difference_%": 0.9}, "The frozen removal energy in r²SCAN with harder or semicore PAW files at 600 eV": {"eV": 2.42, "difference_eV": 0.0, "difference_%": 0.0}}, "structure": {"about": "In Å, with atoms counted from 0.", "cell": [[8.721, 0.0, 0.0], [-4.36, 7.553, 0.0], [0.0, 0.0, 27.2]], "symbols": ["Cu", "Cu", "Cu", "Cu", "Cu", "Cu", "Cu", "Cu", "Cu", "Cu", "Cu", "Cu", "Cu", "Cu", "Cu", "Cu", "Cu", "Cu", "Cu", "Cu", "Cu", "Cu", "Cu", "Cu", "Cu", "Cu", "Cu", "Cu", "Cu", "Cu", "Cu", "Cu", "Cu", "Cu", "Cu", "Cu", "Cu", "Cu", "Cu", "Cu", "Cu", "Cu", "Cu", "Cu", "Cu", "Cu", "Cu", "Cu", "Cu", "Cu", "Cu", "Cu", "Cu", "Cu", "Cu", "Cu", "Cu", "Cu", "Cu", "Cu", "I", "I", "I", "I", "I", "I"], "positions": [[-1.454, 2.518, 2.0], [-1.454, 5.035, 2.0], [-3.634, 6.294, 2.0], [0.727, 1.259, 2.0], [0.727, 3.776, 2.0], [2.907, 0.0, 2.0], [2.907, 2.518, 2.0], [2.907, 5.035, 2.0], [0.727, 6.294, 2.0], [5.087, 1.259, 2.0], [5.087, 3.776, 2.0], [7.267, 0.0, 2.0], [-0.727, 1.259, 4.056], [-0.727, 3.776, 4.056], [-2.907, 5.035, 4.056], [1.454, 0.0, 4.056], [1.454, 2.518, 4.056], [-0.727, 6.294, 4.056], [3.634, 1.259, 4.056], [3.634, 3.776, 4.056], [1.454, 5.035, 4.056], [5.814, 0.0, 4.056], [5.814, 2.518, 4.056], [3.634, 6.294, 4.056], [-0.004, -0.002, 6.106], [-0.001, 2.515, 6.122], [-2.18, 3.777, 6.108], [-2.183, 6.289, 6.116], [2.179, 1.259, 6.113], [0.0, 5.03, 6.107], [4.361, -0.001, 6.112], [4.358, 2.516, 6.129], [2.182, 3.774, 6.109], [2.18, 6.292, 6.122], [6.539, 1.259, 6.108], [4.361, 5.035, 6.108], [-3.643, 6.294, 8.169], [0.734, 1.245, 8.18], [-1.468, 2.513, 8.167], [-1.449, 5.027, 8.17], [2.91, 0.004, 8.175], [0.736, 3.769, 8.182], [0.711, 6.293, 8.177], [5.07, 1.237, 8.184], [2.894, 2.489, 8.196], [2.911, 5.019, 8.167], [7.257, 0.004, 8.181], [5.084, 3.772, 8.164], [-2.937, 4.987, 10.188], [1.448, -0.004, 10.204], [-0.733, 1.242, 10.204], [-0.733, 3.771, 10.21], [-0.725, 6.287, 10.206], [1.5, 2.493, 10.255], [1.441, 5.021, 10.2], [5.762, 0.032, 10.241], [4.359, 2.333, 14.776], [3.615, 3.77, 10.199], [3.635, 6.285, 10.211], [5.814, 2.5, 10.19], [4.359, -0.007, 15.388], [4.372, 4.692, 15.271], [2.126, -1.365, 12.359], [4.101, 2.064, 12.069], [8.647, 2.478, 12.425], [2.175, 6.217, 12.389]], "held_atoms": [0, 1, 2, 3, 4, 5, 6, 7, 8, 9, 10, 11, 12, 13, 14, 15, 16, 17, 18, 19, 20, 21, 22, 23], "kicked_atoms": [60], "direction_of_the_kick": [0, 0, 1], "moves_of_over_0.2_Å_by_the_end_of_the_trial_at_1.298_eV": {"Cu 56": [-0.05, 0.64, 3.94], "I 60": [-0.1, 2.21, 5.57], "I 61": [-0.09, -1.5, 1.04], "I 62": [-0.05, -0.23, 0.08]}}, "notes_on_the_results": {"doubts": ["At 1.236 eV much binding remained where the trajectory stopped, 0.33 eV (27% of the kick). That usually means that the fragment still shares charge with the slab, which r²SCAN exaggerates. Any further loss to the slab is neglected.", "At 1.298 eV much binding remained where the trajectory stopped, 0.32 eV (25% of the kick). That usually means that the fragment still shares charge with the slab, which r²SCAN exaggerates. Any further loss to the slab is neglected."]}, "run_times": ["r²SCAN relaxation in VASP (66 atoms): 2,101 s on 32 vCPUs (AMD EPYC).", "single point in VASP (r²SCAN), 14 runs (63 to 66 atoms): 557 to 2,475 s each on 32 vCPUs (AMD EPYC, Intel Xeon).", "single points of a free atom or molecule in VASP, in several spin states (r²SCAN), 10 runs (1 to 3 atoms): 58 to 217 s each on 16 vCPUs (AMD EPYC, Intel Xeon).", "a leg of a r²SCAN trajectory in VASP, 27 runs (66 atoms): 2,021 to 11,256 s each on 32 vCPUs (AMD EPYC, Intel Xeon).", "single points in VASP (r²SCAN, r²SCAN+rVV10, PBEsol, RPBE), 2 runs (65 to 66 atoms): 600 to 618 s each on 32 vCPUs (AMD EPYC).", "single points of a free atom or molecule in VASP, in several spin states (r²SCAN, r²SCAN+rVV10, PBEsol, RPBE) (1 atoms): 73 s on 16 vCPUs (AMD EPYC).", "r²SCAN single point in VASP, with Bader's charges by critic2 (66 atoms): 304 s on 32 vCPUs (AMD EPYC)."]}